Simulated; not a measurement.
{"formula": "TiPO4", "space_group": "Cmcm", "property": "band gap", "method": {"name": "HSE06, without phonons or spin–orbit coupling", "program": "dft", "known_error": "In our tests on seven magnetic oxides of Ti or V, HSE06's gap was 0.9 to 2.2 eV wider than the measured one."}, "notes": ["Whether the gap is direct is judged in the zone of the magnetic cell, which is twice as large as the crystal's primitive cell and folds its bands.", "Excitations within a partly filled d shell can absorb light far below this gap.", "The remaining notes are on the crystal's structure and ground state.", "r²SCAN+U can choose the wrong magnetic order, or give one to a crystal that really has none.", "A U can give moments to a compound with one d electron that really has none, as it does the metal SrVO₃, and VO₂, whose ions really pair."], "structure": {"cell": {"a": 5.305, "b": 7.934, "c": 6.433}, "sites": [["Ti", "4a", 0, 0, 0], ["P", "4c", 0, 0.3495, 0.25], ["O", "8f", 0, 0.2423, 0.0541], ["O", "8g", 0.2411, 0.4616, 0.25]], "relaxed_in": "r²SCAN+U (U = 1.4 eV on Ti)", "starting_structure": "a measured one from the Crystallography Open Database"}, "values": {"band_gap_eV": 3.24, "gap_type": "indirect", "least_direct_gap_eV": 3.32, "sizes_of_the_largest_moments_within_atomic_spheres_μB": {"Ti": 0.69}}, "ground_state": {"method": "r²SCAN+U", "program": "dft", "energy_above_hull_meV_per_atom": 0, "band_gap_eV": 2.18, "magnetic_order": "antiferromagnetic"}, "run_times": {"this_property": ["HSE06 single point with band energies (24 atoms, 30 k-points, bands at 2 k-points, spin-polarised): 3.1 min on 16 vCPUs (AMD EPYC)."]}}